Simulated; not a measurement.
{"formula": "KAg2SnBr8", "space_group": "P-1", "property": "relaxed structure and formation energy", "method": {"name": "r²SCAN+rVV10", "program": "dft"}, "notes": ["The values with spin–orbit coupling rest on a further run, with no atom moved. All the others leave it out.", "The hull is built from a list of measured and predicted phases of these elements, in the same method. Most of those were relaxed by a learned potential and then loosely by DFT, which in a few left the potential's cell as it was.", "In our tests the cohesive energies of 22 transition metals missed by 0.4 eV per atom on average, and a compound carries its elements' errors in proportion.", "The states at the Fermi level are averaged over about 0.1 eV.", "A label such as Br1 counts that element's sites, in the structure's order.", "The formation energy is relative to bcc K, fcc Ag, grey Sn and solid Br₂.", "Our list of phases has no other structure of this formula, so none was compared."], "caution": "Some of these results are doubtful; see the notes after them.", "structure": {"cell": {"a": 6.527, "b": 6.943, "c": 8.659, "alpha": 93.06, "beta": 111.44, "gamma": 92.31}, "sites": [["K", "1a", 0, 0, 0], ["Ag", "2i", 0.431, 0.3881, 0.7767], ["Sn", "1b", 0, 0, 0.5], ["Br", "2i", 0.1859, 0.3296, 0.4604], ["Br", "2i", 0.2179, 0.4915, 0.9802], ["Br", "2i", 0.2247, 0.8166, 0.3533], ["Br", "2i", 0.3267, 0.9701, 0.7889]], "relaxed_in": "r²SCAN+rVV10", "before_relaxation": {"source": "a calculated one from the Alexandria database", "space_group": "P-1", "cell": {"a": 6.991, "b": 7.441, "c": 9.047, "alpha": 93.24, "beta": 108.65, "gamma": 101.81}, "sites": [["K", "1a", 0, 0, 0], ["Ag", "2i", 0.427, 0.3862, 0.8042], ["Sn", "1b", 0, 0, 0.5], ["Br", "2i", 0.2048, 0.3505, 0.5055], ["Br", "2i", 0.2152, 0.4981, 0.9819], ["Br", "2i", 0.2184, 0.8784, 0.3493], ["Br", "2i", 0.2918, 0.9822, 0.776]]}}, "values": {"formation_energy_eV_per_atom": -0.751, "energy_above_hull_meV_per_atom": 71, "cohesive_energy_eV_per_atom": 2.63, "band_gap_eV": 0.0, "states_at_fermi_level_per_eV_per_atom": 0.11, "unenhanced_sommerfeld_coefficient_mJ_per_K2_per_mol_of_atoms": 0.27, "density_g_per_cm3": 4.62, "volume_Å3_per_atom": 30.33, "magnetic_order": "none", "formation_energy_with_spin_orbit_eV_per_atom": -0.748, "band_gap_with_spin_orbit_eV": 0.0, "states_at_fermi_level_with_spin_orbit_per_eV_per_atom": 0.11, "dimensions_of_bonding": 3, "is_polar": false, "nearest_neighbours_Å": {"Ag–Br": 2.55, "Sn–Br": 2.59, "K–Br": 3.23}, "neighbours": {"K": "10 Br (4 at 3.23 to 3.28 and 6 at 3.68 to 4.09 Å) [2 more Br at 4.23 Å]", "Ag": "5 Br at 2.55 to 3.21 Å", "Sn": "6 Br (2 at 2.59, 2 at 2.64 and 2 at 2.65 Å) [SnBr₆ octahedron]", "Br1": "1 Ag at 2.62 Å and 1 Sn at 2.64 Å (Ag–Br–Sn 93°)", "Br2": "2 Ag at 2.55 and 2.70 Å (94° apart), 1 Br at 2.99 Å and 2 K at 3.68 and 3.88 Å", "Br3": "1 Sn at 2.59 Å, 1 Ag at 3.21 Å and 1 K at 3.23 Å", "Br4": "1 Sn at 2.65 Å, 1 Ag at 2.97 Å and 2 K at 3.28 and 4.09 Å"}, "shortest_distances_of_other_pairs_Å": {"Ag–Sn": 3.83, "Ag–Ag": 3.86}, "lowest_mixture_of_other_formulas": [{"formula": "Ag2SnBr6", "space_group": "R-3", "share_of_atoms": 0.375, "formation_energy_eV_per_atom": -0.624, "structure_is_from": "our own calculations"}, {"formula": "K2SnBr6", "space_group": "P2_1/c", "share_of_atoms": 0.375, "formation_energy_eV_per_atom": -1.362, "structure_is_from": "the Materials Project"}, {"formula": "Ag3Br4", "space_group": "C2/m", "share_of_atoms": 0.194, "formation_energy_eV_per_atom": -0.397, "structure_is_by_analogy": true}, {"formula": "Br2", "share_of_atoms": 0.056}], "energy_above_that_mixture_meV_per_atom": 71}, "notes_on_the_results": {"notes": ["DFT reaches this structure both by itself and after a learned potential has taken the relaxation's first steps. No distortion of lower symmetry was looked for, except any that an order of spins or orbitals brings, so the crystal may be unstable against one.", "The crystal's relaxation moved far from the starting structure.", "Through its 5 Br, Ag shares edges with 1 Ag and 1 Sn, and a corner with 1 Sn. Through its 6 Br, Sn shares edges with 2 Ag, and corners with 2 Ag. That count leaves out K.", "The crystal's strongest bonds, judged by their lengths, formed layers before its relaxation, and now form a three-dimensional network. A bond that joins them, K–Br, has shortened from 4.32 to 3.88 Å.", "No lower state came from starting with parallel or opposed spins.", "Its Fermi level lies about 0.5 eV below a gap of about 1.1 eV, with 1 hole between them for every 12 atoms.", "By the formula's charges, there are holes on its Ag or its anions, which r²SCAN+rVV10 may spread too far. So the real crystal may have moments or a gap, as most other salts with such holes do in our calculations."], "on_the_method": {"known_error": "On compounds with a large volume per atom in our tests, it missed measured formation enthalpies by 0.06 eV per atom and volumes by 1.7% on average. Its competing phases and elements may have used any of our builds. Put on one zero, their energies agreed within 0.13 meV per atom in nine of ten, but about one magnetic run in fifty ended in another state."}}, "run_times": {"relaxation_and_ground_state": ["The learned potential PET-MAD, first guess at the structure, which DFT may not use (12 atoms): 14 s on 4 vCPUs (AMD EPYC).", "r²SCAN+rVV10 single point, 14 runs: from 7 s (12 atoms, 60 k-points, light settings) to 29 s (24 atoms, 36 k-points, spin-polarised, light settings) on 16 vCPUs, summing to 3.3 min.", "r²SCAN+rVV10 relaxation, 8 runs (12 atoms): from 7 s (40 k-points, 7 steps) to 90 s (120 k-points, spin-polarised, 9 steps) on 16 vCPUs, summing to 5.9 min.", "r²SCAN+rVV10 single point with band energies (12 atoms, 144 k-points, bands at 364 k-points): 33 s on 16 vCPUs (Intel Xeon).", "r²SCAN+rVV10 single point with density of states (12 atoms, 60 k-points, 480-point k-mesh for the density of states): 24 s on 16 vCPUs (Intel Xeon).", "r²SCAN+rVV10+SOC single point with density of states (12 atoms, 60 k-points, 480-point k-mesh for the density of states): 91 s on 16 vCPUs (Intel Xeon).", "Together these used 3.1 vCPU-hours."]}}